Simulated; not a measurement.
{"formula": "NiCuGaAl", "space_group": "F-43m", "property": "optical response and colour of a metal", "method": {"name": "r²SCAN", "program": "dft", "known_error": "In our tests on 21 metals, its reflectance near 633 nm missed the measured one by 4 percentage points in the median, but by 19 to 28 in copper, TiN and AuAl₂, and in an earlier test by 38 in VN."}, "notes": ["The spectrum is that of independent particles, without local fields or spin–orbit coupling. The free electrons' damping isn't calculated, but taken as 0.1 eV. The transitions between bands are smeared by 0.1 eV, and their lifetimes, which would smooth peaks and dips, are left out.", "A reflectance is a flat surface's at normal incidence, and the colour is that of its mirror reflection in daylight. They and ε are means over polarisations. The film is free-standing and has that mean ε, and the sunlight is AM1.5G. The sphere is far smaller than the wavelength, and a value for a range is a mean over photon energy.", "r²SCAN puts the filled d bands of Cu too high, so any transitions from them begin too low, in a true metal by some tenths of an eV.", "The lowest plasmon is taken as the first energy at which ε₁ rises through zero with an ε₂ under 2, or under 5 if that zero is sharp. The strongest peak of energy loss can lie far higher."], "values": {"unscreened_plasma_energy_of_free_electrons_eV": 7.48, "lowest_plasmon_eV": 1.48, "interband_onset_eV": null, "width_of_clear_window_above_plasmon_eV": 0.0, "reflectance_percent": {"450 nm": 61, "550 nm": 59, "633 nm": 56, "650 nm": 55}, "permittivity_at_633_nm": {"ε1": 5.1, "ε2": 27}, "interband_ε2": {"0.5 eV": 5.5, "0.75 eV": 3.4, "1 eV": 3.5, "1.25 eV": 2.1, "1.5 eV": 2.2, "2 eV": 26, "3 eV": 12, "5 eV": 15}, "colour_CIELAB": {"L*": 81, "a*": -1, "b*": -2, "C*": 3}, "sunlight_absorbed_by_an_opaque_piece_percent": 35, "daylight_through_a_10_nm_film_percent": 17, "absorption_of_a_small_sphere_in_water_um2_per_um3": {"400 to 700 nm": 13, "700 to 1350 nm": 8.2}, "mean_interband_ε2_from_800_to_2500_nm": 3.1}, "structure": {"cell": {"a": 5.82}, "sites": [["Ni", "4a", 0, 0, 0], ["Cu", "4b", 0.5, 0.5, 0.5], ["Ga", "4c", 0.25, 0.25, 0.25], ["Al", "4d", 0.75, 0.75, 0.75]], "relaxed_in": "r²SCAN", "starting_structure": "a calculated one from the Alexandria database"}, "ground_state": {"method": "r²SCAN", "program": "dft", "energy_above_hull_meV_per_atom": 82, "magnetic_order": "none"}, "notes_on_the_results": {"notes": ["With the transitions between bands, the lowest plasmon lies at 1.48 eV, where the mean ε₁ rises through zero and ε₂, with the free electrons' part, is 3.6. With such a loss a zero counts only if its width is under a fifth of its energy, and this one's width is 0.09 eV, which depends on the assumed damping.", "Up to 8 eV, the mean ε₂ of the transitions between bands has local peaks of 26 at 2.0 eV and 19 at 4.8 eV. It is already over 1 at 0.3 eV, the lowest energy that is looked at, so no onset is given. It is over 1 at the plasmon, so no clear window, in which it would stay under 1, opens there.", "Between 0.5 and 5 eV, a small sphere of it in water absorbs with its most prominent peak at 1.44 eV, where its cross-section for each volume is 46 μm² per μm³ and ε is −3.4 + 3.4i. The sphere's plasmon needs ε₁ near −3.5 and a small ε₂."]}, "run_times": {"this_property": ["r²SCAN single point with independent-particle optics (4 atoms, 11×11×11 k-mesh, 49 bands, k·p interpolation between the k-points): 24 s on 4 vCPUs (AMD EPYC)."]}}